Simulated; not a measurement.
{"step": "Si2H6* → SiH3SiH2* + H*", "covered_by": "(CH3)3CN*, 4 in the cell, or 2.4 a nm²", "face": "tetragonal MoSi₂(112)", "about": "Part of a network of reactions for the thermal atomic layer deposition of MoSi2 on itself. The slab was cut from the crystal at rev-vdW-DF2's lattice (a = 3.215, c = 7.867 Å), and is 8.3 Å thick, with its lowest 57% of atoms held and Si outermost. In rev-vdW-DF2 it had the lowest surface energy of 19 endings of 9 low-index faces that aren't polar, each in its smallest cell, at chemical potentials midway between those of the film's equilibria with its two neighbouring solids. In rev-vdW-DF2's tests of this slab with Cl, CO and an adatom, a finer k-mesh than the energies' moved an energy of adsorption by up to 0.02 eV (1.8%), a wider cell (where the site was the same) by 0.03 eV (2.3%), and more held layers by 0.09 eV (7.4%), where the percentages are of those energies' mean size. Its outer atoms shift off their symmetric places, in patterns that lie within 0.02 eV a cell of one another. The film is taken to be this form of the crystal, though it may grow in another, or be amorphous.", "method": "Plane-wave PAW DFT in our DFT code. rev-vdW-DF2 made the structures and vibrations, from starts that learned potentials proposed, and r²SCAN+rVV10, optB88-vdW and RPBE are single points on those structures. optB88-vdW is close kin to rev-vdW-DF2, so their agreement shows little. RPBE has no dispersion, so it binds large fragments too weakly, to the slab and to each other. A star marks what is adsorbed. Energies are electronic, with no zero-point energy unless they say so. PET-MAD ran with D3 dispersion. The slab is Mo32Si80, with its lowest 64 atoms held, in a cell of 1.65 nm² by 27.5 Å, with a dipole correction. Its k-mesh is 2×2 shifted for structures and 2×2 shifted for energies, which are extrapolated from a Gaussian smearing of 0.2 eV. Each energy had a search for lower electronic states. rev-vdW-DF2's also tested for a magnet, and the other methods have spin only where it found one. In a bond or a structure the slab's atoms are marked (s) and the layer's (l), and z is from the slab's highest atom under the layer alone. Atoms count as bonded within 1.22 times the sum of their covalent radii plus 0.1 Å, and hollows of different stacking aren't told apart. Wavenumbers are with the slab held still, so by the reduced mass the stretch of a bond to one of its atoms is too low, by up to about half where that atom is much the lighter. The layer is held still too, so the stretch of a heavy atom's bond to one of its light atoms can be several times too low. The layer's copies are spectators, and whatever the equation names is added to them. Every structure has that same count, which stay whole on the slab but are arranged anew, and its energy is taken against the layer alone, as its own search arranged it, which needn't be the lowest way. What is added can squeeze the spectators into the rest of a small cell, which can cost more than on a wide face at this coverage. Only a metal atom that is added, bare or in a complex, may bond to spectators, and not if one of its ligands is their like. Any other bond to one counts as another species, and so as another step. Whether such a layer would form, or last at a process's temperature, isn't tested here. Each reactant and product is at its lowest found, in a cell of its own with the whole layer. But Si2H6* was sought by landing the free molecule, so a lower form may lie behind a barrier. A path may pass through such a form, and the values still count from the given one.", "the_layer_alone_in_rev-vdW-DF2": {"copies_by_their_bonds": {"N to 1 Mo and 2 Si": 4}}, "search": "The learned potential PET-MAD began 18 scans and 40 guesses with the bonds half made, tried tops in 80 further arrangements of the spectators, and refined the lowest. DFT tried 3 of its lowest paths, and a lower one may exist. Moves between sites, of the spectators too, are taken to be faster than the step.", "known_errors": ["Against 15 barriers of small molecules on Ru, Rh, Ir and NiAl, derived from measurements (three are those of functionals that match molecular beams, one of them RPBE), the mean absolute error was 0.41 eV (46% of the mean size) in rev-vdW-DF2, 0.50 (55%) in r²SCAN+rVV10, 0.35 (39%) in optB88-vdW and 0.16 (18%) in RPBE. On average rev-vdW-DF2 put the 7 from the gas 0.56 eV (77%) too low, the 5 splittings on the surface 0.29 eV (31%) too low and the 3 recombinations 0.28 eV (22%) too high. In rev-vdW-DF2, 29 differences between them of over 0.2 eV (0.87 on average) were 58% off, and 86% had the right sign. So rev-vdW-DF2 missed our pass mark (0.2 eV and 25%, with differences under 50% off and 85% right in sign). RPBE met it. Trends between faces are barely tested. No measured case had a halogen, a precursor or a large ligand, or was on Mo or a silicide.", "That check is of clean faces. Among spectators only two values were checked, water's binding among O on Ru and CO's barrier to burning among O on Rh (with 0.44 of a layer, against the measured 0.5), and the mean absolute error was 0.18 eV (20% of the mean size) in rev-vdW-DF2, 0.33 (37%) in r²SCAN+rVV10, 0.18 (21%) in optB88-vdW and 0.27 (30%) in RPBE. These are too few for a pass.", "A lower arrangement may exist. A fragment that is no step's reactant has seldom had such a start.", "Of 161 random states and tops on covered faces, a search twice as long from another seed found one lower by over 0.1 eV for 29 (18%), by 1.12 eV at most, and only a higher one for 25. It found one for 1 of the 2 that had none.", "In 14 random cases with no spin in the narrower cells, VASP's r²SCAN+rVV10 gave the saddles' heights over their two ends within 0.008 eV of this program's on average (1.0% of their mean size), and 0.04 eV at worst."], "outcome": "The top is a saddle that was converged on DFT's forces, with a negative curvature along its mode. DFT relaxations from its two sides gave the structures before and after it. Those could stop at 0.05 eV/Å, so either may be a shelf and no true minimum.", "top_above_the_reactants_eV": {"covered": {"rev-vdW-DF2": 0.77, "r²SCAN+rVV10": 0.75, "optB88-vdW": 0.84, "RPBE": 1.31, "range": "0.56 eV, 61% of their mean size (0.09 eV without RPBE)"}, "clean": {"rev-vdW-DF2": 0.42, "r²SCAN+rVV10": 0.43, "optB88-vdW": 0.5, "RPBE": 0.47}}, "top_above_the_free_molecule_eV": {"covered": {"rev-vdW-DF2": 0.43, "r²SCAN+rVV10": 0.41, "optB88-vdW": 0.38, "RPBE": 1.53, "range": "1.15 eV, 167% of their mean size (0.05 eV without RPBE)", "signs": "agree"}, "clean": {"rev-vdW-DF2": 0.03, "r²SCAN+rVV10": 0.05, "optB88-vdW": 0.03, "RPBE": 0.68}}, "top_above_the_products_eV": {"covered": {"rev-vdW-DF2": 1.57, "r²SCAN+rVV10": 1.72, "optB88-vdW": 1.62, "RPBE": 1.52, "range": "0.20 eV, 12% of their mean size (0.15 eV without RPBE)"}, "clean": {"rev-vdW-DF2": 1.57, "r²SCAN+rVV10": 1.76, "optB88-vdW": 1.64, "RPBE": 1.64}}, "reaction_energy_eV": {"covered": {"rev-vdW-DF2": -0.79, "r²SCAN+rVV10": -0.97, "optB88-vdW": -0.78, "RPBE": -0.21, "range": "0.76 eV, 111% of their mean size (0.19 eV without RPBE)", "signs": "agree"}, "clean": {"rev-vdW-DF2": -1.16, "r²SCAN+rVV10": -1.33, "optB88-vdW": -1.14, "RPBE": -1.17}}, "rise_of_the_top_from_the_clean_face_eV": {"rev-vdW-DF2": 0.4, "r²SCAN+rVV10": 0.36, "optB88-vdW": 0.34, "RPBE": 0.85, "range": "0.51 eV, 105% of their mean size (0.06 eV without RPBE)", "signs": "agree"}, "rates": {"about": "By transition-state theory, at kT/h over the highest in free energy of the top and the two sides, with no tunnelling, diffusion or count of equivalent paths. Where two fragments meet, a constant is per site, and is to be multiplied by both coverages. The adsorbate's atoms vibrate harmonically on a rigid slab, with imaginary modes and those under 50 cm⁻¹ raised to that, which understates the entropy of what is loosely bound. They leave out the layer's own vibrations and the entropy of its arrangements.", "°C": [200, 300, 400], "forward": {"rev-vdW-DF2_zero_point_change_to_the_top_eV": -0.08, "rev-vdW-DF2_prefactor_over_the_top_at_300_°C_per_s": "1.5e+11", "log10_rate_constant_per_s": {"rev-vdW-DF2": [3.8, 5.1, 6.0], "r²SCAN+rVV10": [4.1, 5.3, 6.2], "optB88-vdW": [3.1, 4.5, 5.5], "RPBE": [-1.9, 0.4, 2.0], "range": [6.0, 4.9, 4.2], "range_without_RPBE": [1.0, 0.8, 0.7]}}, "backward": {"rev-vdW-DF2_zero_point_change_to_the_top_eV": -0.09, "rev-vdW-DF2_prefactor_over_the_top_at_300_°C_per_s": "9.4e+12", "log10_rate_constant_per_s": {"rev-vdW-DF2": [-2.8, 0.0, 1.9], "r²SCAN+rVV10": [-4.4, -1.3, 0.8], "optB88-vdW": [-3.4, -0.5, 1.5], "RPBE": [-2.3, 0.4, 2.3], "range": [2.1, 1.7, 1.5], "range_without_RPBE": [1.6, 1.3, 1.1]}}, "from_the_gas": {"about": "Of an ideal gas that is trapped at every collision, and then either leaves or takes this step, on 15 sites a nm². It assumes a free way to where the path begins, which may be a ready hole in the layer, so the real chance may be orders of magnitude lower.", "collisions_per_site_and_s_at_10_Pa": [10000.0, 9300.0, 8600.0], "log10_chance_per_collision_if_the_way_in_is_free": {"rev-vdW-DF2": [-8.1, -7.3, -6.7], "r²SCAN+rVV10": [-8.0, -7.1, -6.5], "optB88-vdW": [-7.6, -6.8, -6.3], "RPBE": [-19.9, -17.0, -14.9], "range": [12.3, 10.2, 8.6], "range_without_RPBE": [0.5, 0.5, 0.4]}}}, "in_rev-vdW-DF2": {"apart": {"Si2H6*": "it lies clear of the slab", "H*": "H to 1 Si", "SiH3SiH2*": "Si to 1 Si"}, "along_the_path": {"before": {"eV_against_the_top_on_the_structures_mesh": -0.68, "parting_Si5–H6_Å": 1.49, "bonded": "it lies clear of the slab"}, "top": {"eV_against_the_top_on_the_structures_mesh": 0.0, "parting_Si5–H6_Å": 1.72, "bonded": "Si to 1 Si; H to 1 Si"}, "after": {"eV_against_the_top_on_the_structures_mesh": -0.57, "parting_Si5–H6_Å": 2.75, "bonded": "Si to 1 Si; H to 1 Si"}}, "at_the_top": {"bonds_to_the_slab_Å": {"Si5–Si(s)": [2.86], "H6–Si(s)": [1.71]}, "own_bonds_Å": {"Si1–H2": 1.5, "Si1–H3": 1.5, "Si1–H4": 1.5, "Si1–Si5": 2.38, "Si5–H6": 1.72, "Si5–H7": 1.5, "Si5–H8": 1.52}, "bader_charge_e": -0.36, "bader_charges_e": {"Si1": 1.81, "H2": -0.66, "H3": -0.66, "H4": -0.66, "Si5": 1.63, "H6": -0.56, "H7": -0.64, "H8": -0.63}, "work_function_eV": {"the_layer_alone": 3.35, "with_it": 3.66}, "wavenumbers_cm-1": "229i 57 73 121 161 169 251 384 425 451 526 645 661 836 852 874 917 924 1134 1978 2110 2117 2121 2124", "to_the_nearest_spectators_Å": ["H7–H(l) 2.13", "Si5–H(l) 2.69", "Si5–H(l) 2.98"], "structure_Å": "Si1 0.00 0.00 4.52; H2 -1.47 -0.23 4.38; H3 0.16 1.24 5.35; H4 0.54 -1.14 5.33; Si5 1.10 0.22 2.43; H6 -0.39 0.17 1.57; H7 1.48 1.67 2.36; H8 2.31 -0.67 2.60; Si(s) 1.60 -0.26 -0.35; Si(s) -0.97 0.39 -0.02; H(l) 3.54 2.19 2.26; H(l) 0.36 -2.27 1.72; H(l) -1.40 1.83 2.39"}}, "notes": ["Some of the clean face's values are from a cell of another width.", "The two faces' tops are bound in unlike ways, so their difference includes a change of path.", "In RPBE the reactant lies above the free molecule at this structure, so barriers and rates from that state mean little there."], "run_times": ["a search for a fragment's layers with the learned potential PET-MAD (224 atoms): 6,146 s on 16 vCPUs (AMD EPYC).", "anneals by molecular dynamics, and relaxations with a learned potential, and not DFT (168 atoms): 145 s on one shared H100.", "relaxations with a learned potential, and not DFT (168 atoms): 2 s on one shared H100.", "rev-vdW-DF2 relaxation of a slab in our DFT code, 2 runs (168 atoms): 158 to 233 s each on 16 vCPUs (AMD EPYC).", "rev-vdW-DF2 single point on a slab in our DFT code, with a search for lower electronic states, 3 runs (168 to 176 atoms): 53 to 640 s each on 16 vCPUs (AMD EPYC, Intel Xeon).", "a search for a fragment's poses with the learned potential PET-MAD (120 atoms): 468 s on 16 vCPUs (Intel Xeon).", "a search for a step's saddles with the learned potential PET-MAD, 2 runs (120 to 176 atoms): 1,352 to 3,109 s each on 16 vCPUs (AMD EPYC).", "a search for a fragment's poses among spectators with the learned potential PET-MAD (176 atoms): 838 s on 16 vCPUs (AMD EPYC).", "rev-vdW-DF2 search for a saddle and its ends in our DFT code, with the learned potential PET-MAD choosing the steps (176 atoms): 1,473 s on 16 vCPUs (AMD EPYC).", "r²SCAN+rVV10 single point on a slab in our DFT code, with a search for lower electronic states, 2 runs (168 to 176 atoms): 118 to 156 s each on 16 vCPUs (AMD EPYC).", "optB88-vdW single point on a slab in our DFT code, with a search for lower electronic states, 2 runs (168 to 176 atoms): 53 to 128 s each on 16 vCPUs (AMD EPYC, Intel Xeon).", "RPBE single point on a slab in our DFT code, with a search for lower electronic states, 2 runs (168 to 176 atoms): 35 to 41 s each on 16 vCPUs (AMD EPYC).", "rev-vdW-DF2 force constants of an adsorbate by finite differences in our DFT code, 2 runs (176 atoms): 1,232 to 1,403 s each on 16 vCPUs (Intel Xeon)."]}